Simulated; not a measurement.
{"formula": "SiC", "space_group": "R3m", "property": "point defect", "of": {"defect": "B on Si's site", "site": ["Si", "3a", 0, 0, 0.7084]}, "method": {"name": "r²SCAN supercell at one k-point, searched from several starting structures in PBEsol, corrected for its size, and set against HSE06's band edges", "program": "VASP 6.6.1, with our DFT code for the band edges and the permittivity, and pydefect 0.10.1 for the correction", "known_error": "Twenty-four acceptors' levels were 0.26 eV from measured ones on average, and mostly too deep; formation energies were 0.5 eV off for Schottky and Frenkel pairs, nearly all in halides, and a like calculation of neutral oxygen vacancies was 0.8 eV off."}, "notes": ["The remaining notes are on the crystal's structure and ground state.", "The gap in r²SCAN is typically 20 to 30% too narrow, by our tests."], "caution": "Some of these results are doubtful; see the notes after them.", "structure": {"cell": {"a": 3.079, "c": 60.41}, "sites": [["Si", "3a", 0, 0, 0], ["Si", "3a", 0, 0, 0.0834], ["Si", "3a", 0, 0, 0.2083], ["Si", "3a", 0, 0, 0.2917], ["Si", "3a", 0, 0, 0.4584], ["Si", "3a", 0, 0, 0.5833], ["Si", "3a", 0, 0, 0.7084], ["Si", "3a", 0, 0, 0.8333], ["C", "3a", 0, 0, 0.0312], ["C", "3a", 0, 0, 0.1146], ["C", "3a", 0, 0, 0.2395], ["C", "3a", 0, 0, 0.3229], ["C", "3a", 0, 0, 0.4896], ["C", "3a", 0, 0, 0.6147], ["C", "3a", 0, 0, 0.7397], ["C", "3a", 0, 0, 0.8646]], "relaxed_in": "r²SCAN", "starting_structure": "a measured one from the Crystallography Open Database"}, "values": {"host_band_gap_eV": 2.61, "stable_charges": [0, -1], "further_charges_may_be_stable": true, "transition_levels": [{"charges": "0/-1", "above_valence_band_eV": null, "below_conduction_band_eV": null}], "formation_energy_with_fermi_level_at_valence_band_top_eV": {"0": null, "-1": 3.0}, "formation_energy_with_fermi_level_in_mid_gap_eV": 1.69, "growth_for_these_energies": {"favours_the_defect": "most", "chemical_potentials_from_elements_at_0_K_eV": {"B": -0.16, "Si": -0.6}, "in_equilibrium_with": ["elemental C", "solid B₄C from the Materials Project"]}}, "ground_state": {"method": "r²SCAN", "program": "our DFT code", "energy_above_hull_meV_per_atom": 0, "magnetic_order": "none"}, "notes_on_the_results": {"notes": ["Charges from +1 to −1 were calculated, in a supercell of 144 atoms whose images lie 9.2 Å apart. There, at one mean-value k-point, away from Γ, VASP relaxed ten defect structures with PBEsol, and then, with r²SCAN, the best at each charge that the defect held. A relaxation stops, often at its first step in the second functional, once it is predicted to gain under 4 meV more in the first or 8 meV in the second, and that gain is counted. One that runs out of steps may have up to 50 meV left. The size correction (after Kumagai and Oba) uses a static permittivity of 9.8 to 10.1 by axis. Of three sites it is on the one that is lowest at a charge of −1, by 0.03 and 0.05 eV in PBEsol. Its other charges were started only there, and on another site its levels may differ. Of the eight sites that Si has, only three were calculated.", "Aligned by the mean electrostatic potential, HSE06's valence-band top lies 0.49 eV below r²SCAN's, and its conduction-band bottom 0.02 eV above r²SCAN's, whose gap is 2.10 eV with the supercell's settings. Unless it is said below, a deep level stays put while those edges move, so its depth changes by that edge's shift.", "The level (0/−1) is shallow: no deeper state of its hole was found by a search that began in PBEsol, and a hydrogen-like model with a calculated band mass of 1.1 free-electron masses binds it by roughly 0.15 eV. It isn't clear whether one of its orbitals shifts with a band edge from r²SCAN to HSE06, which leaves its acceptor level (between 0.15 and 0.64 eV above the valence-band top) unsettled.", "At a charge of −1, it has 4 C at 1.77 Å, where Si had 4 C at 1.89 Å.", "These numbers aren't settled, and are only for information. With the Fermi level at the valence-band top, the formation energy came out at 2.85 eV at a charge of 0. Counted from the valence-band top, the runs put the level (0/−1) at 0.15 eV.", "With the Fermi level at the valence-band top, the formation energy is 3.01 eV at a charge of +1. By these runs that charge is never stable, and in a larger cell the defect may not keep it.", "Only the nearest neighbours are listed, so longer bonds may be left out. HSE06 often makes so wide a gap too narrow, by a few tenths of an eV or, in the widest, by over 2 eV, so levels may lie further from one edge or both than is given, and one just inside the true gap may be missed. The edges' error also passes into the formation energies of charged states, and of those with a shallow or localised carrier."]}, "run_times": {"this_property": ["Our DFT code, r²SCAN single point (16 atoms, 64 k-points): 6 s on 4 vCPUs (Intel Xeon 6975P-C).", "Our DFT code, HSE06 single point with band energies (16 atoms, 64 k-points, bands at 1 k-point): 32 s on 16 vCPUs (Intel Xeon).", "Our DFT code, r²SCAN single point with band energies (16 atoms, 121 k-points, bands at 4 k-points): 5 s on 4 vCPUs (AMD EPYC 9R45).", "Our DFT code, r²SCAN DFPT Γ-point phonons, permittivity and Born charges with their ground state (16 atoms, 64 k-points, further k-points of its own for the field's response): 25 s on 16 vCPUs (AMD EPYC).", "pydefect, finite-size charge corrections, 11 runs: 2 to 4 s each on 4 vCPUs (AMD EPYC), summing to 29 s.", "Its runs, timed or not, include those on the perfect crystal, and any on an element, but not those behind its hull of competing phases."]}}